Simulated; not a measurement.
{"fragment": "NO", "formula": "NO", "face": "Mo₅Si₃(110)", "about": "Part of a network of reactions for the thermal atomic layer deposition of Mo5Si3 on itself. The slab was cut from the crystal at rev-vdW-DF2's lattice (a = 9.661, c = 4.905 Å), and is 6.8 Å thick, with its lowest 39% of atoms held and Si outermost. In rev-vdW-DF2 it had the lowest surface energy of 18 endings of 3 low-index faces that aren't polar, each in its smallest cell, at chemical potentials midway between those of the film's equilibria with its two neighbouring solids. In rev-vdW-DF2's tests of this slab with Cl, CO and an adatom, a finer k-mesh than the energies' moved an energy of adsorption by up to 0.01 eV (0.7%), a wider cell (where the site was the same) by 0.010 eV (0.5%), and more held layers by 0.11 eV (5.8%), where the percentages are of those energies' mean size.", "method": "Plane-wave PAW DFT. rev-vdW-DF2 made the structures and vibrations, from starts that learned potentials proposed, and r²SCAN+rVV10, optB88-vdW and RPBE are single points on those structures. optB88-vdW is close kin to rev-vdW-DF2, so their agreement shows little, and RPBE has no dispersion, so it binds large fragments too weakly. A star marks what is adsorbed. Each fragment is alone in its cell on a clean face, where a film that grows is crowded and rough. Energies are electronic, with no zero-point energy unless they say so. The slab is Mo30Si24, with its lowest 21 atoms held, in a cell of 1.01 nm² by 22.5 Å, with a dipole correction. Its k-mesh is 2×2 shifted for structures and 3×3 for energies, which are extrapolated from a Gaussian smearing of 0.2 eV. Each energy had a search for lower electronic states. rev-vdW-DF2's also tested for a magnet, and the other methods have spin only where it found one. Free molecules and solids were relaxed in rev-vdW-DF2 too, in cells and meshes of their own, and each method has one cutoff for them and the slab. Atoms count as bonded within 1.22 times the sum of their covalent radii plus 0.1 Å, and hollows of different stacking aren't told apart. Wavenumbers are with the slab held still, so by the reduced mass the stretch of a bond to one of its atoms is too low, by up to about half where that atom is much the lighter.", "search": "The learned potential PET-MAD relaxed 40 starts, which were made by docking it at random sites. It then tried 16 changes to the lowest. Another learned potential relaxed 48 more starts. DFT relaxed 4 of the proposed structures.", "known_errors": ["Against 9 binding energies of H, O and small molecules on Ru, Rh and Ir, derived from measurements, the mean absolute error was 0.33 eV (29% of the mean size) in rev-vdW-DF2, 0.49 (43%) in r²SCAN+rVV10, 0.33 (29%) in optB88-vdW and 0.29 (25%) in RPBE. In rev-vdW-DF2, all of them were too strong. RPBE's error is mostly that of NH₃ and two alkanes, which it binds too weakly or not at all. In rev-vdW-DF2, 7 differences between them of over 0.2 eV (0.61 on average) were 25% off, and 100% had the right sign. So rev-vdW-DF2 missed our pass mark (0.2 eV and 25%, with differences under 50% off and 85% right in sign). Trends between faces are barely tested. No measured case had a halogen, a precursor or a large ligand, or was on Mo or a compound.", "A random 75 early fragments were searched again, about three times as hard and from another seed. In rev-vdW-DF2 that found a state over 0.1 eV lower (3% of a mean formation energy) in 6 of them, by at most 0.8 eV. The larger ones among them had had about 50 to 65 starts on PET-MAD, where later ones have 112."], "first_starts_that_became_something_else_on_PET-MAD": {"N* + O*": 2}, "adsorption_energy_eV": {"reaction": "NO(g) → NO*", "unpaired_electrons_in_the_gas": 1, "rev-vdW-DF2": -2.83, "r²SCAN+rVV10": -2.88, "optB88-vdW": -2.83, "RPBE": -1.98, "range": "0.90 eV, 34% of their mean size (0.05 eV without RPBE)", "signs": "agree"}, "formation_energy_eV": {"reaction": "NH3(g) + H2O(g) → NO* + 2.5 H2(g)", "rev-vdW-DF2": 1.38, "r²SCAN+rVV10": 1.58, "optB88-vdW": 1.27, "RPBE": 2.12, "range": "0.85 eV, 54% of their mean size (0.31 eV without RPBE)", "signs": "agree"}, "desorption": {"about": "Whole, by detailed balance with an ideal gas, assuming that every collision sticks with no barrier, on 15 sites a nm². It may react sooner. The adsorbate's atoms vibrate harmonically on a rigid slab, with imaginary modes and those under 50 cm⁻¹ raised to that, which understates the entropy of what is loosely bound.", "°C": [200, 300, 400], "rev-vdW-DF2_zero_point_change_on_adsorbing_eV": 0.06, "free_energy_of_adsorption_at_10_Pa_eV": {"rev-vdW-DF2": [-1.55, -1.29, -1.03], "r²SCAN+rVV10": [-1.6, -1.33, -1.07], "optB88-vdW": [-1.55, -1.29, -1.03], "RPBE": [-0.7, -0.43, -0.17]}, "log10_rate_constant_per_s": {"rev-vdW-DF2": [-12.4, -7.2, -3.6], "r²SCAN+rVV10": [-12.9, -7.6, -4.0], "optB88-vdW": [-12.3, -7.2, -3.6], "RPBE": [-3.3, 0.3, 2.8], "range": [9.6, 7.9, 6.8], "range_without_RPBE": [0.6, 0.4, 0.4]}}, "in_rev-vdW-DF2": {"bonded": "N to 2 Mo; O to 1 Si", "bonds_to_the_slab_Å": {"N1–Mo(s)": [1.98, 1.98], "O2–Si(s)": [1.74]}, "own_bonds_Å": {"N1–O2": 1.42}, "bader_charge_e": -1.54, "bader_charges_e": {"N1": -0.62, "O2": -0.93}, "work_function_eV": {"clean": 4.92, "with_it": 5.1}, "d_band_centre_of_the_bonded_atoms_when_clean_eV": -0.32, "largest_move_of_a_slab_atom_Å": 0.36, "wavenumbers_cm-1": "225 286 472 507 537 812", "poses_and_their_eV_above_it_on_the_structures_mesh": [["N to 2 Mo; O to 1 Si", 0.0], ["N to 2 Mo", 0.15], ["N to 2 Mo and 1 Si; O to 1 Mo", 0.25], ["N to 2 Mo; O to 1 Mo", 0.51]], "structure_Å": "N1 0.00 0.00 0.31; O2 -0.99 0.92 0.74; Mo(s) 1.43 0.60 -0.91; Mo(s) -0.50 -1.47 -0.91; Si(s) -1.63 1.51 -0.77"}, "run_times": ["a search for a fragment's poses with the learned potential PET-MAD (56 atoms): 104 s on 16 vCPUs (AMD EPYC).", "relaxations with a learned potential, and not DFT (56 atoms): 7 s on one shared H100.", "rev-vdW-DF2 relaxation of a slab, 5 runs (54 to 56 atoms): 20 to 65 s each on 16 vCPUs (AMD EPYC, Intel Xeon).", "rev-vdW-DF2 single point on a slab, with a search for lower electronic states, 3 runs (54 to 56 atoms): 14 to 296 s each on 16 vCPUs (AMD EPYC, Intel Xeon).", "r²SCAN+rVV10 single point on a slab, with a search for lower electronic states, 2 runs (54 to 56 atoms): 105 to 174 s each on 16 vCPUs (Intel Xeon).", "optB88-vdW single point on a slab, with a search for lower electronic states, 2 runs (54 to 56 atoms): 19 to 56 s each on 16 vCPUs (AMD EPYC).", "RPBE single point on a slab, with a search for lower electronic states, 2 runs (54 to 56 atoms): 16 to 28 s each on 16 vCPUs (AMD EPYC).", "rev-vdW-DF2 force constants of an adsorbate by finite differences in the DFT code (56 atoms): 215 s on 16 vCPUs (Intel Xeon)."]}